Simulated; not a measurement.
{"formula": "NiO", "space_group": "Fm-3m", "property": "the elastic constants, and the bulk, shear and Young's moduli, in a hybrid", "method": {"name": "small strains in a hybrid, starting from the crystal as relaxed in r²SCANh", "program": "dft", "run_in": "r²SCANh", "as_run": ["The DFT code strained the relaxed crystal in r²SCANh. Its stresses aren't corrected for its coarse k-mesh, since r²SCAN may not hold this insulator's state."], "in_general": "The crystal is strained slightly along each independent direction, in the hybrid that relaxed it and its own magnetic order. Each cell's atoms are relaxed on a coarse k-mesh, and r²SCAN's change of stress on a fine one corrects for that, except in a magnetic or correlated insulator, or where a strain nearly closes r²SCAN's gap. The moduli are Hill's means at 0 K. The DFT code relaxes the crystal and each strained cell's atoms, and gives the stresses. Our own scripts combine them and fit the constants."}, "notes": ["The DFT code strained the relaxed crystal in r²SCANh. Its stresses aren't corrected for its coarse k-mesh, since r²SCAN may not hold this insulator's state."], "values": {"bulk_modulus_in_GPa": 222, "shear_modulus_in_GPa": 110, "Young's_modulus_in_GPa": 283}, "structure": {"cell": {"a": 4.162}, "sites": [["Ni", "4a", 0, 0, 0], ["O", "4b", 0.5, 0.5, 0.5]], "relaxed_in": "r²SCANh", "starting_structure": "a measured one from the Crystallography Open Database"}, "notes_on_the_results": {"notes": ["Elastic constants in GPa (atoms relaxed under strains of about 1%, averaged over magnetic domains): C₁₁ = 412, C₁₂ = 127, C₄₄ = 92.4.", "A polycrystal, by Hill's mean: bulk modulus 222 GPa, shear modulus 110 GPa, Young's modulus 283 GPa, Poisson's ratio 0.29."]}, "run_times": {"this_calculation": ["r²SCANh relaxation in a fixed cell for the elastic constants, 5 runs (4 atoms, 196 k-points, spin-polarised, 1 step): 31 to 56 s each on 16 vCPUs (AMD EPYC), summing to 3.6 min."]}}